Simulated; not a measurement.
{"formula": "HfZr2C3", "space_group": "P-3m1", "property": "plasma frequency and Fermi velocity", "method": {"name": "r²SCAN", "program": "The DFT code and BoltzTraP2 26.3.1", "known_error": "In our tests on 28 metals, its plasma frequencies missed the measured ones by 13% in the median and were mostly too high, most of all in the magnets Fe and FeSn, at 1.7 and 2.6 times the measured."}, "notes": ["BoltzTraP2 interpolated the bands from 303 irreducible k-points. The sums over the Fermi surface are at 300 K, without spin–orbit coupling. The plasma frequency is Drude's, unscreened. All electrons are taken to have one mean free path λ, which isn't calculated. Correlations that make electrons heavier are left out."], "structure": {"cell": {"a": 3.315, "c": 8.122}, "sites": [["Hf", "1a", 0, 0, 0], ["Zr", "2d", "1/3", "2/3", 0.3321], ["C", "1b", 0, 0, 0.5], ["C", "2d", "1/3", "2/3", 0.8365]], "relaxed_in": "r²SCAN", "starting_structure": "a calculated one from the Open Quantum Materials Database"}, "values": {"plasma_frequency_eV": 3.37, "rms_fermi_velocity_1e5_m_per_s": 6.69, "resistivity_times_mean_free_path_1e-16_ohm_m2": 30.8, "lowest_plasma_frequency_eV": 3.34, "highest_plasma_frequency_eV": 3.38, "resistivity_times_mean_free_path_along_best_axis_1e-16_ohm_m2": 30.5, "resistivity_times_mean_free_path_along_worst_axis_1e-16_ohm_m2": 31.2}, "ground_state": {"method": "r²SCAN", "program": "dft", "energy_above_hull_meV_per_atom": 3, "magnetic_order": "none"}, "notes_on_the_results": {"notes": ["The plasma frequency is 3.38 eV in the ab plane and 3.34 along c, with a root mean square of 3.37.", "The resistivity times λ is 30.5 × 10⁻¹⁶ Ω m² in the ab plane and 31.2 along c, with a harmonic mean of 30.8."]}, "run_times": {"this_property": ["r²SCAN single point with band energies, 3 runs (6 atoms, 576 k-points): from 8 s (bands at 119 k-points) to 14 s (bands at 320 k-points) on 4 vCPUs (AMD EPYC), summing to 31 s.", "BoltzTraP2, band interpolation and Boltzmann transport, 2 runs (6 atoms, 4 bands): 10 s (303 irreducible k-points) and 11 s (119 irreducible k-points) on 4 vCPUs (AMD EPYC).", "Together these used 3.5 vCPU-minutes."]}}